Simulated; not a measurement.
{"formula": "Sr4PdAg", "space_group": "C2/c", "property": "orbital make-up of the electronic states", "method": {"name": "r²SCAN, with Löwdin's projections of the states", "program": "our DFT code", "known_error": "In our tests on 61 crystals, our DFT code and VASP agreed within 0.05 eV on a centre and 1 point on a share nine times in ten, but another choice of orbitals often changes a share by 10 to 60% of itself, and typically moves a centre by 0.1 eV, or by 0.3 for an early metal's d and 0.7 for a metal's p."}, "notes": ["Our DFT code projects the states on free atoms' orbitals, made orthogonal by Löwdin's method, and our own script averages over energy, so counts and shares are approximate.", "A shell's centre is the mean energy of the middle 80% of its filled states, over all its element's atoms, and its marks are the means around their 10% and 90% points. Its count includes its share of the bonds, so a formally empty shell has one too.", "Energies are from the Fermi level, and states are counted down to −12 eV. A shell may have gaps between its marks, so its centre is a mean and needn't be a level. Weight in a distant band can pull a mark far out, and the centre too.", "Densities of states are of both spins, and are converged to about 5%, except beside narrow peaks and in dips. Those at the Fermi level are averaged over about 0.1 eV, so beside a steep edge they take in its tail.", "The rest of the states lies in shells that aren't named, such as most elements' outer s, or in no orbital, as between the atoms. Most metals' empty p shells aren't projected on, so their neighbours' counts and shares take in part of that weight.", "The empty d shell of Sr is projected on for the shares, and not for the counts.", "The d shell of Sr is wide enough to take in part of the neighbours' states, so its weight at the Fermi level can be too high."], "values": {"filled_shells": {"Pd 4d": {"electrons_per_atom": 9.7, "centre_eV": -2.83, "lower_mark_eV": -3.1, "upper_mark_eV": -2.5}, "Ag 4d": {"electrons_per_atom": 9.9, "centre_eV": -4.98, "lower_mark_eV": -5.1, "upper_mark_eV": -4.9}}, "states_at_the_fermi_level_per_eV_per_atom": 0.58, "mean_states_per_eV_per_atom_in_ranges_from_the_fermi_level": {"−1.5 to 0 eV": 0.51, "−0.3 to 0 eV": 0.56, "0 to 0.3 eV": 0.73, "0 to 1.5 eV": 1.06}, "shares_at_the_fermi_level_percent": {"Sr 4d": 65, "Pd 4d": 2, "Ag 4d": 1, "the rest": 32}, "states_at_the_fermi_level_per_eV_per_atom_of_its_element": {"Sr 4d": 0.57, "Pd 4d": 0.073, "Ag 4d": 0.023}}, "structure": {"cell": {"a": 10.141, "b": 14.776, "c": 7.28, "beta": 125.42}, "sites": [["Sr", "8f", 0.1235, 0.176, 0.0974], ["Sr", "8f", 0.2073, 0.4414, 0.2678], ["Pd", "4e", 0, 0.0023, 0.25], ["Ag", "4e", 0, 0.635, 0.25]], "relaxed_in": "r²SCAN", "starting_structure": "a calculated one from the Alexandria database"}, "ground_state": {"method": "r²SCAN", "program": "our DFT code", "energy_above_hull_meV_per_atom": 36, "magnetic_order": "none"}, "notes_on_the_results": {"notes": ["Within 1.5 eV of the Fermi level the density of states, per eV and atom and averaged over about 0.1 eV, is highest (1.32) at +0.85 eV. Within 1.5 eV of the Fermi level it is lowest (0.41) at −0.50 eV."]}, "run_times": {"this_property": ["Our DFT code, r²SCAN single point with density of states, 2 runs (12 atoms, 6×6×6 k-mesh, 10×10×10 k-mesh for the density of states): 72 s to 2.7 min each on 16 vCPUs.", "Of these, the runs added for the analysis of the shells (methods run: r²SCAN) used 19 vCPU-minutes.", "Of these, the runs added for the analysis of the Fermi level (methods run: r²SCAN) used 43 vCPU-minutes.", "A calculation may also rest on runs that weren't added for it."]}}